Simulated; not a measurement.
{"formula": "Li4Al3Si3O12Cl", "space_group": "P-43n", "property": "lattice thermal conductivity", "of": {"temperature_K": 600}, "method": {"name": "the phonons' Boltzmann equation with three-phonon, four-phonon and isotope scattering, and wave-like tunnelling between branches, on forces from r²SCAN", "program": "The DFT code, phono3py 4.13 and FourPhonon 1.3, with our own scripts for the force constants", "known_error": "In our test of r²SCAN near 300 K on 7 crystals with such strongly damped phonons, it was typically a factor of 1.4 from the measured value, and mostly too low."}, "notes": ["The crystal is taken as perfectly ordered, and any mixing of its elements on one kind of site, as in a solid solution, would usually lower the conductivity, and greatly if their masses differ widely.", "The conductivity is a mean over directions, for the perfect lattice as it is at 0 K, whether or not that survives to this temperature.", "The force constants were fitted to the forces in 32 randomly displaced supercells, with Born charges found by perturbation theory with r²SCAN.", "The strongest bonds set the cubic forces' share, which says little of a loosely held atom.", "The carriers' medians are weighted by the heat that each mode carries, and that of the free path needn't be the product of the other two. These medians follow whichever modes still carry the heat, so more scattering can raise them.", "Branches are counted from the lowest at each wavevector.", "The phonons' mesh has 125 wavevectors, and a listed mode's share of the heat is that of all its equivalent wavevectors together. The modes nearest Γ also stand for the longer waves that the mesh misses, so their shares, and those of the lowest frequencies, depend on the mesh. The four-phonon rates are sampled at random, so the lifetime and share of a mode that is scattered mostly that way can be far off.", "Tunnelling between branches is in the conductivity, and is left out of the shares of the heat and of the medians.", "Wavevectors q are in the reciprocal axes of the conventional cell.", "The remaining notes are on the crystal's structure and ground state.", "The gap in r²SCAN is typically 20 to 30% too narrow, by our tests."], "caution": "Some of these results are doubtful; see the notes after them.", "values": {"conductivity_W_per_m_K": 4.0, "isotopically_pure_conductivity_W_per_m_K": 4.0, "conductivity_in_100_nm_grains_W_per_m_K": 3.0, "frequency_below_which_heat_is_carried_in_100_nm_grains_cm-1": {"50%": 72, "90%": 240}, "percent_of_heat_by_the_lowest_three_branches_in_100_nm_grains": 74, "lattice_thermal_diffusivity_mm2_per_s": 1.4, "isochoric_heat_capacity_MJ_per_m3_K": 2.78, "heat_carriers": {"median_free_path_nm": 29, "median_speed_km_per_s": 3.5, "median_lifetime_ps": 7.6, "percent_of_heat_capacity_that_carries_half_the_heat": 0.58}, "frequency_below_which_heat_is_carried_cm-1": {"50%": 59, "90%": 158}, "percent_of_heat_by_frequency_cm-1": {"0 to 50": 46, "50 to 100": 38, "100 to 150": 5, "150 to 200": 3, "200 to 250": 1, "250 to 300": 1, "300 to 350": 1, "350 to 400": 1, "over 400": 5}, "percent_of_heat_by_branch": {"1": 36, "2": 33, "3": 12, "4": 2, "5": 1, "6": 0, "7 to 138": 16}, "modes_that_carry_the_most_heat": [{"branch": 2, "at": "q = (1/5, 0, 0)", "equivalent_wavevectors": 6, "frequency_cm-1": 34, "speed_km_per_s": 4.2, "lifetime_ps": 28, "percent_of_heat": 10.1}, {"branch": 1, "at": "q = (1/5, 0, 0)", "equivalent_wavevectors": 6, "frequency_cm-1": 34, "speed_km_per_s": 4.2, "lifetime_ps": 28, "percent_of_heat": 10.1}, {"branch": 2, "at": "q = (1/5, 1/5, 0)", "equivalent_wavevectors": 12, "frequency_cm-1": 49, "speed_km_per_s": 4.0, "lifetime_ps": 15, "percent_of_heat": 8.1}, {"branch": 1, "at": "q = (1/5, 1/5, 0)", "equivalent_wavevectors": 12, "frequency_cm-1": 37, "speed_km_per_s": 3.3, "lifetime_ps": 20, "percent_of_heat": 7.1}, {"branch": 1, "at": "q = (2/5, 1/5, 0)", "equivalent_wavevectors": 24, "frequency_cm-1": 63, "speed_km_per_s": 3.7, "lifetime_ps": 8.4, "percent_of_heat": 6.2}, {"branch": 2, "at": "q = (2/5, 1/5, 1/5)", "equivalent_wavevectors": 24, "frequency_cm-1": 75, "speed_km_per_s": 3.5, "lifetime_ps": 7.2, "percent_of_heat": 4.5}, {"branch": 3, "at": "q = (1/5, 1/5, 0)", "equivalent_wavevectors": 12, "frequency_cm-1": 76, "speed_km_per_s": 6.5, "lifetime_ps": 3.0, "percent_of_heat": 4.3}, {"branch": 2, "at": "q = (2/5, 1/5, 0)", "equivalent_wavevectors": 24, "frequency_cm-1": 72, "speed_km_per_s": 3.2, "lifetime_ps": 6.8, "percent_of_heat": 3.8}], "heat_capacity_weighted_anharmonic_linewidth_percent_of_frequency": 4.2, "cubic_forces_at_classical_thermal_displacements_percent_of_harmonic": 20, "four_phonon_percent_of_heat_carrying_phonons_scattering": 16, "tunnelling_percent_of_conductivity": 22}, "structure": {"cell": {"a": 8.425}, "sites": [["Li", "8e", 0.1743, 0.1743, 0.1743], ["Al", "6c", 0.25, 0.5, 0], ["Si", "6d", 0.25, 0, 0.5], ["O", "24i", 0.0927, 0.3683, 0.6433], ["Cl", "2a", 0, 0, 0]], "relaxed_in": "r²SCAN", "starting_structure": "a calculated one from the Materials Project"}, "ground_state": {"method": "r²SCAN", "program": "dft", "energy_above_hull_meV_per_atom": 5, "magnetic_order": "none"}, "notes_on_the_results": {"notes": ["The conductivity would be 17% higher without four-phonon scattering, and 1% higher in the relaxation-time approximation.", "Our own correction for the longest sound waves, which phono3py's mesh samples poorly, gives 15% of the conductivity.", "The grains' walls are taken to scatter every phonon. The conductivity in grains includes 0.88 W/(m K) of tunnelling, which was calculated again with the walls' scattering added to the modes' widths.", "Tunnelling isn't calculated again for the mean values without four-phonon scattering and with one isotope of each element, but is held at 0.88 W/(m K).", "By the fitted force constants, the lowest optical mode at Γ is 105 cm⁻¹, with 94% of its kinetic energy on Cl; and the lowest mode of the waves that double the cell, at X, is 80 cm⁻¹, moving the atoms mostly across the wavevector, with 43% of its kinetic energy on O, 20% on Cl, 19% on Si and 14% on Al. A mode can be low because its atoms are heavy, so these shares needn't show which atom is held most loosely.", "At 600 K its phonons are strongly damped. Heat then also shifts their frequencies, which is left out, and can change the value by a third or more.", "A separate calculation of its harmonic spectrum, by frozen waves, found no imaginary mode at its own wavevectors."]}, "run_times": {"this_property": ["Drawing of randomly displaced supercells: 3 s on 4 vCPUs (AMD EPYC).", "r²SCAN single point, 36 runs: from 6 s (138 atoms, 1 k-point) to 96 s (230 atoms, 4 k-points) on 16 vCPUs (AMD EPYC), summing to 10 min.", "r²SCAN DFPT permittivity and Born charges with their ground state (46 atoms, 3×3×3 k-mesh, further k-points of its own for the field's response): 21 s on 16 vCPUs (AMD EPYC).", "phono3py and FourPhonon, phonon Boltzmann transport with three-phonon scattering and randomly sampled four-phonon processes, after a fit of force constants to given forces (46 atoms, 125 three-phonon q-points): 3.2 min on 16 vCPUs (Intel Xeon).", "Together these used 3.6 vCPU-hours."]}}